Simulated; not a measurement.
{"formula": "Sr2ZnS3", "space_group": "Pnma", "property": "point defect", "of": {"defect": "Pm on Sr's site", "site": ["Sr", "4c", 0.0804, 0.25, 0.2149]}, "method": {"name": "HSE06 supercell at one k-point, with the atoms held where r²SCAN left them after a search in PBEsol, and corrected for its size, with the 4f electrons of Pm held in the core, as many as Pm³⁺ has", "program": "VASP 6.6.1, with our DFT code for the band gap and the permittivities, and pydefect 0.10.1 for the correction", "known_error": "This sort of defect wasn't checked systematically, but donors' levels deeper than 0.1 eV were 0.3 eV from measured ones on average, and anion vacancies' 0.5 eV; any level at which the 4f shell of Pm gains or loses an electron is missing, and so is any charge that needs one."}, "notes": ["Charges from +1 to −1 were calculated, in a supercell of 96 atoms whose images lie 11.8 Å apart. There, at one mean-value k-point, away from Γ, VASP relaxed eleven defect structures with PBEsol, and then, with r²SCAN, the best at each charge that the defect held. A relaxation stops, often at its first step in the second functional, once it is predicted to gain under 4 meV more in the first or 8 meV in the second, and that gain is counted. One that runs out of steps may have up to 50 meV left. The size correction (after Kumagai and Oba) uses a static permittivity of 11.5 to 12.2 by axis. Of two sites it is on the one that is lowest at a charge of +1, by 0.23 eV in PBEsol. Its other charges were started only there, and on another site its levels may differ.", "Only the nearest neighbours are listed, so longer bonds may be left out.", "The remaining notes are on the crystal's structure and ground state.", "The gap in r²SCAN is typically 20 to 30% too narrow, by our tests."], "caution": "Some of these results are doubtful; see the notes after them.", "values": {"host_band_gap_eV": 3.38, "stable_charges": [1, 0], "further_charges_may_be_stable": true, "transition_levels": [{"charges": "+1/0", "above_valence_band_eV": null, "below_conduction_band_eV": null}]}, "structure": {"cell": {"a": 8.481, "b": 4.072, "c": 16.438}, "sites": [["Sr", "4c", 0.0804, 0.25, 0.2149], ["Sr", "4c", 0.2424, 0.25, 0.9579], ["Zn", "4c", 0.128, 0.25, 0.6338], ["S", "4c", 0.0061, 0.25, 0.4006], ["S", "4c", 0.1812, 0.25, 0.7737], ["S", "4c", 0.3737, 0.25, 0.5719]], "relaxed_in": "r²SCAN", "starting_structure": "a calculated one from the Materials Project"}, "ground_state": {"method": "r²SCAN", "program": "our DFT code", "energy_above_hull_meV_per_atom": 36, "magnetic_order": "none"}, "notes_on_the_results": {"notes": ["VASP then ran HSE06 on three of the defect's structures and on the perfect cell, with the atoms held. Those are the states that were stable in r²SCAN or might become so, and the hybrid hasn't tested any other charge. The valence-band top is the perfect cell's highest level, moved by r²SCAN's step from its k-point to the true top, and the gap of 3.4 eV is HSE06's by our DFT code.", "As the Fermi level rises through the gap, the defect's charge goes from +1 to 0. (+1/0) isn't settled: at a charge of 0, the study in r²SCAN, with self-interaction taken out, traps its electron, and the hybrid binds it less than that study does, and by under 0.6 eV if at all, on a structure from that study. It isn't known whether the defect can turn negative.", "Counting from the valence-band top, the study from r²SCAN's energies, in the same gap, has (+1/0) at 2.98 eV. That study's energy at a charge of 0 isn't plain r²SCAN's, whose self-interaction tends to spread a carrier. The trapped electron's energy is taken from its orbital, as calculated in the same structure without that carrier. Not all of that study's levels are settled.", "At a charge of +1, it has 7 S at 2.91 to 3.01 Å and 4 Zn at 3.47 to 3.68 Å, where Sr had 7 S at 3.02 to 3.13 Å and 4 Zn at 3.47 to 3.67 Å.", "With self-interaction taken out, the study in r²SCAN traps an electron 0.40 eV from the conduction-band bottom, at a charge of 0. Methods can differ by half an eV or more on such a carrier, even on one structure.", "The 4f electrons of Pm are held in the core, so any band edge, level or trapping that they would bring is left out. At a charge of −1 the extra electrons spread widely from each of the search's usual starting structures that settled in PBEsol, whose conduction band lies too low. So four distorted starting structures were relaxed again at a k-point where that band lies 0.47 eV higher. None gave a settled structure with those electrons localised in the gap. A DX centre isn't ruled out.", "These further numbers aren't settled. A state at a charge of 0 isn't counted, since a carrier is bound less than in r²SCAN with its self-interaction taken out. If it is counted, then by HSE06's own states, at +1 and 0, (+1/0) lies 0.20 eV below the conduction-band bottom.", "No starting structure put a second electron into the first one's distortion, so a state with two may lie lower than any here, which would deepen its level or add one.", "HSE06 often makes so wide a gap too narrow, by a few tenths of an eV or, in the widest, by over 2 eV, so levels may lie further from one edge or both than is given, and one just inside the true gap may be missed."]}, "run_times": {"this_property": ["Our DFT code, r²SCAN single point (24 atoms, 16 k-points): 11 s on 4 vCPUs (AMD EPYC 9R45).", "Our DFT code, HSE06 single point (24 atoms, 24 k-points): 1.8 min on 32 vCPUs (AMD EPYC).", "Our DFT code, r²SCAN single point with band energies (24 atoms, 32 k-points, bands at 4 k-points): 33 s on 4 vCPUs (AMD EPYC).", "Our DFT code, r²SCAN DFPT Γ-point phonons, permittivity and Born charges with their ground state (24 atoms, 30 k-points, further k-points of its own for the field's response): 2.3 min on 16 vCPUs (AMD EPYC).", "pydefect, finite-size charge corrections, 18 runs: 2 to 5 s each on 4 vCPUs, summing to 52 s.", "Its runs, timed or not, include those on the perfect crystal, and the semilocal search for the defect's structures."]}}